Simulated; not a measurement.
{"formula": "NiTiF6", "space_group": "R-3", "property": "magnetic ordering temperature, exchange couplings and magnons", "method": {"name": "r²SCAN+U (U = 2.4 eV on Ni and 1.4 eV on Ti) fit to collinear orders' energies, with a classical Monte Carlo", "program": "The DFT code and UppASD 6.0.2", "known_error": "On oxides and fluorides with a U it was mostly too low, and came within a quarter of the measured ordering temperature for 7 of 9 in our first test but only 1 of 11 in a second, where it gave 0.1 to 2 times the measured one, and it was far too high for a ferromagnetic iodide."}, "notes": ["The couplings are from the energies of collinear orders, with the relaxed crystal held. 18 runs were made, in cells of up to 32 atoms. The k-meshes have 24 to 60 points.", "The magnons are from linear spin-wave theory without anisotropy.", "The Curie–Weiss temperature is much rougher than an ordering temperature, and can have the wrong sign where couplings compete.", "A coupling's neighbours are the number of such pairs that an atom of its first site has, on average.", "With the same couplings, quantum spins S would have mean-field and Curie–Weiss temperatures (S + 1)/S times as large as these classical ones.", "With a U the couplings and magnons may still be too strong. Classical spins order too low, which can hide that in the temperature.", "The remaining notes are on the crystal's structure and ground state.", "In our tests on five chlorides and bromides, the gap in r²SCAN with a U was up to 1.5 eV too narrow. We have tested no fluoride, whose gap may be several eV too narrow.", "r²SCAN+U can choose the wrong magnetic order, or give one to a crystal that really has none."], "values": {"neel_temperature_K": 4.9, "mean_field_temperature_K": 6.5, "curie_weiss_temperature_K": -7.3, "model_keeps_the_order": true, "magnon_bandwidth_meV": 1.8, "fastest_magnon_speed_km_per_s": 1.1, "mean_spins_with_what_they_induce_μB": {"Ni": 2.0}, "chief_couplings": [{"pair": "Ni–Ni", "distance_Å": 5.1, "neighbours": 6, "spins": "67% opposed", "J_meV": -0.07}, {"pair": "Ni–Ni", "distance_Å": 5.36, "neighbours": 6, "spins": "33% opposed", "J_meV": 0.0}, {"pair": "Ni–Ni", "distance_Å": 7.4, "neighbours": 6, "spins": "opposed", "J_meV": -0.26}]}, "structure": {"cell": {"a": 5.098, "c": 13.456}, "sites": [["Ni", "3a", 0, 0, 0], ["Ti", "3b", 0, 0, 0.5], ["F", "18f", 0.0115, 0.3948, 0.2472]], "relaxed_in": "r²SCAN+U (U = 2.4 eV on Ni and 1.4 eV on Ti)", "starting_structure": "a calculated one, made by putting other elements into a structure from the Materials Project or the Crystallography Open Database and relaxing it with the learned potential PET-OMat"}, "ground_state": {"method": "r²SCAN+U", "program": "dft", "energy_above_hull_meV_per_atom": 0, "magnetic_order": "antiferromagnetic"}, "notes_on_the_results": {"notes": ["They are fitted to E = −Σ J e·e over pairs of unit vectors, so a positive J favours parallel spins. There are 6 couplings, out to 9.0 Å, which take in those of longer bonds. Of the couplings, 3 are too small to tell from none, and taken as none. The fit misses the energies by 0.00 meV per spin, where those energies span 1.8 meV per spin.", "All of one atom's couplings add up to: Ni +1.67 meV. In such a sum each counts as positive where it favours this order. In the model, parallel spins lie 1.8 meV per spin above this order, with the structure held.", "In the model this order is stable against every small turn, so no spiral, canting or other order lies lower."]}, "run_times": {"this_property": ["r²SCAN+U single point, 16 runs (spin-polarised): from 8 s (16 atoms, 54 k-points) to 19 s (32 atoms, 24 k-points) on 16 vCPUs (AMD EPYC), summing to 3.5 min.", "r²SCAN+U single point, 2 runs (16 atoms, 49 k-points, spin-polarised): 7 s each on 4 vCPUs (AMD EPYC).", "UppASD, classical Heisenberg Monte Carlo temperature scan with the model's ground state and spin waves (2 spins and 18 couplings per cell, supercells of some thousands of spins): 20 s on 16 vCPUs (AMD EPYC).", "Together these used 63 vCPU-minutes."]}}